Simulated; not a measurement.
{"material": "amorphous Mg₀.₆Ti₀.₄O₁.₄ on Si", "family": "amorphous insulators on silicon, germanium and other cubic channels", "design": {"channel": "Si", "host": "Mg", "guest": "Ti", "share": 0.4, "nitrogen": 0}, "what": "one periodic stack of amorphous Mg₀.₆Ti₀.₄O₁.₄ and Si(001), with two interfaces", "formula": "Mg33Ti22O93Si88", "method": "A stack is periodic, with two abrupt interfaces on Si(001), and has no native oxide, interlayer, hydrogen or fixed charge. The insulator has just enough extra anions to take the electrons of the faces' cut bonds. The insulator was melted and quenched between the faces by the learned potential PET-MAD, with every mass set to 25 u, under restraints that keep the channel whole, its back bonds free of anions, the anions apart and the film unpolarised. Then r²SCAN relaxed it for up to about eight steps at one k-point, with the channel's inner planes held, and lined up the two sides by the potentials at their atoms. The insulator's edges are medians over 6 cells of the glass alone, which PET-MAD quenched and r²SCAN relaxed. They are from PBE0 with 1/ε∞ of exact exchange, in one snapshot of PET-MAD's zero-point and 300 K vibrations. The channel's edges are HSE06's at r²SCAN's lattice, with the valence edge raised as spin–orbit coupling raises r²SCAN's. The code is our DFT code, but for the channel's lattice and spin–orbit shift and the glass's ε∞, which are VASP's.", "check_against_measurements": {"summary": "This method failed its check, against internal photoemission from one group on 12 channels and photoemission from seven groups on silicon. Between channels, a change in the insulator's conduction edge over the channel's valence edge was 0.68 eV off (root mean square), where 0.5 was allowed and predicting no change gives 0.70. A change of insulator was 0.69 eV off for electrons, against 0.64, and 0.87 for holes, against 0.92. Without silica, both were about twice as far off as predicting no change. Against internal photoemission, the conduction edges of insulators other than silica lay 0.5 eV too low on silicon, on average, and 0.5 eV too high on germanium. Barriers for holes were 0.7 eV too high on average, and Al₂O₃'s and HfO₂'s on silicon 0.9 to 2.3 eV too high. Nine of the alloy channels weren't compared, SiGe among them. The channel's gap, which the barrier for electrons subtracts, is unchecked, as are the density, the permittivity and the bonds.", "properties": {}}, "caveats": ["The potential feels no long-range field, and it sets where the ions near the interface end up, and so the interface's dipole. Melting eight pairs again in r²SCAN moved their mean barriers by up to 0.7 eV, and the standard errors leave that out.", "A stack has a gap if r²SCAN gives it over 0.3 eV at its one k-point. The others are averaged in, and the mean is unsound if they are the majority.", "By our own rule, a cell is partly crystallised if its cations' strongest Bragg peak is over half a perfect crystal's. Glassy ones have 0.15 to 0.4 of it, and some lie between.", "The hybrid's gaps of these glasses can miss those of real films by about 2 eV either way. Silica's is 9.9 eV against a measured 8.9 (Afanas'ev and Stesmans, 2000)."], "against_photoemission": "This very pair wasn't compared. In the check's MgO on Si, the insulator's conduction edge over the channel's valence edge is 0.80 eV below one group's measured value, and the barrier for holes is 0.31 eV above what follows from that group's gap of the insulator. This design may miss by another amount.", "this_stack": {"electron_barrier_ev": 1.245, "hole_barrier_ev": 3.489, "r2scan_gap_at_one_k_point_ev": 0.917}, "mean_of_all_stacks": {"electron_barrier_ev": 1.045, "hole_barrier_ev": 3.691, "percent_with_a_gap": 90.0}, "partly_crystallised": false, "strongest_bragg_peak_of_the_cations": 0.289, "mean_atom_of_the_channel_faces": {"bonds_to_insulator_anions": 2.0, "bonds_to_insulator_cations": 0.125, "bonds_along_the_face": 0.0, "share_with_under_four_bonds": 0.0}, "largest_force_left_ev_angstrom": 0.067, "quench_ps": 14.1, "structure_from_learned_potential": {"lattice_angstrom": [[10.88, 0.0, 0.0], [0.0, 10.88, 0.0], [0.0, 0.0, 31.486]], "sites_fractional": [["Si", 0.0286, 0.0468, 0.4295], ["Si", 0.2427, 0.2399, 0.4277], ["Si", 0.9825, 0.4871, 0.436], ["Si", 0.2788, 0.7809, 0.4328], ["Si", 0.5007, 0.973, 0.436], ["Si", 0.7732, 0.2777, 0.4374], ["Si", 0.5162, 0.5353, 0.4353], ["Si", 0.7308, 0.7397, 0.4342], ["Si", 0.1241, 0.3815, 0.3895], ["Si", 0.3838, 0.1167, 0.3913], ["Si", 0.13, 0.887, 0.3914], ["Si", 0.3762, 0.6329, 0.3885], ["Si", 0.624, 0.3807, 0.3947], ["Si", 0.8763, 0.1407, 0.3883], ["Si", 0.63, 0.8741, 0.3871], ["Si", 0.8745, 0.628, 0.3922], ["Si", 0.0029, 0.2577, 0.3445], ["Si", 0.2554, 0.0021, 0.3456], ["Si", 0.0024, 0.7532, 0.3486], ["Si", 0.2513, 0.5034, 0.3464], ["Si", 0.5033, 0.2515, 0.3487], ["Si", 0.7544, 0.0049, 0.3463], ["Si", 0.5022, 0.7528, 0.3444], ["Si", 0.75, 0.5014, 0.3478], ["Si", 0.125, 0.125, 0.3023], ["Si", 0.375, 0.375, 0.3023], ["Si", 0.125, 0.625, 0.3023], ["Si", 0.375, 0.875, 0.3023], ["Si", 0.625, 0.125, 0.3023], ["Si", 0.875, 0.375, 0.3023], ["Si", 0.625, 0.625, 0.3023], ["Si", 0.875, 0.875, 0.3023], ["Si", 0.0, 0.0, 0.2592], ["Si", 0.25, 0.25, 0.2592], ["Si", 0.0, 0.5, 0.2592], ["Si", 0.25, 0.75, 0.2592], ["Si", 0.5, 0.0, 0.2592], ["Si", 0.75, 0.25, 0.2592], ["Si", 0.5, 0.5, 0.2592], ["Si", 0.75, 0.75, 0.2592], ["Si", 0.125, 0.375, 0.216], ["Si", 0.375, 0.125, 0.216], ["Si", 0.125, 0.875, 0.216], ["Si", 0.375, 0.625, 0.216], ["Si", 0.625, 0.375, 0.216], ["Si", 0.875, 0.125, 0.216], ["Si", 0.625, 0.875, 0.216], ["Si", 0.875, 0.625, 0.216], ["Si", 0.0, 0.25, 0.1728], ["Si", 0.25, 0.0, 0.1728], ["Si", 0.0, 0.75, 0.1728], ["Si", 0.25, 0.5, 0.1728], ["Si", 0.5, 0.25, 0.1728], ["Si", 0.75, 0.0, 0.1728], ["Si", 0.5, 0.75, 0.1728], ["Si", 0.75, 0.5, 0.1728], ["Si", 0.125, 0.125, 0.1296], ["Si", 0.375, 0.375, 0.1296], ["Si", 0.125, 0.625, 0.1296], ["Si", 0.375, 0.875, 0.1296], ["Si", 0.625, 0.125, 0.1296], ["Si", 0.875, 0.375, 0.1296], ["Si", 0.625, 0.625, 0.1296], ["Si", 0.875, 0.875, 0.1296], ["Si", 0.0033, 0.9976, 0.0855], ["Si", 0.2482, 0.2531, 0.0875], ["Si", 0.0017, 0.4995, 0.0854], ["Si", 0.2519, 0.7488, 0.0832], ["Si", 0.5033, 0.9961, 0.0839], ["Si", 0.7541, 0.2463, 0.0858], ["Si", 0.4964, 0.504, 0.087], ["Si", 0.7462, 0.7545, 0.086], ["Si", 0.1324, 0.3792, 0.0416], ["Si", 0.3723, 0.1281, 0.0454], ["Si", 0.1227, 0.8709, 0.0391], ["Si", 0.3815, 0.6256, 0.0387], ["Si", 0.6252, 0.3777, 0.0471], ["Si", 0.8828, 0.1243, 0.0412], ["Si", 0.6304, 0.8749, 0.0368], ["Si", 0.8737, 0.6284, 0.0449], ["Si", 0.0253, 0.2399, 0.9981], ["Si", 0.2265, 0.0301, 0.0018], ["Si", 0.9772, 0.7552, 0.9961], ["Si", 0.2789, 0.4765, 0.9956], ["Si", 0.4842, 0.2712, 0.0052], ["Si", 0.7866, 0.9791, 0.9949], ["Si", 0.5278, 0.7246, 0.9921], ["Si", 0.7326, 0.517, 0.0044], ["O", 0.3499, 0.5521, 0.8742], ["O", 0.0195, 0.672, 0.9556], ["O", 0.4659, 0.4087, 0.765], ["O", 0.4308, 0.7113, 0.5624], ["Mg", 0.9596, 0.5699, 0.8416], ["Mg", 0.2373, 0.3681, 0.6412], ["O", 0.0896, 0.4403, 0.5995], ["O", 0.0097, 0.0674, 0.6964], ["O", 0.8359, 0.0735, 0.5408], ["O", 0.8039, 0.4762, 0.6467], ["O", 0.2205, 0.7588, 0.7021], ["Ti", 0.3642, 0.3838, 0.5143], ["O", 0.7354, 0.9972, 0.6653], ["Mg", 0.7731, 0.9885, 0.4866], ["O", 0.22, 0.3537, 0.8263], ["O", 0.5223, 0.4976, 0.6471], ["Mg", 0.4307, 0.2482, 0.9156], ["O", 0.2944, 0.9607, 0.5604], ["O", 0.5468, 0.2228, 0.9614], ["Mg", 0.0963, 0.9938, 0.8249], ["Ti", 0.3965, 0.0988, 0.6625], ["O", 0.2295, 0.5169, 0.9493], ["O", 0.7577, 0.0563, 0.9534], ["O", 0.6313, 0.6125, 0.9829], ["O", 0.2505, 0.2751, 0.9029], ["O", 0.9542, 0.0068, 0.4713], ["Mg", 0.962, 0.4805, 0.933], ["O", 0.6033, 0.6691, 0.7847], ["Mg", 0.0307, 0.496, 0.7388], ["Mg", 0.9161, 0.8231, 0.7841], ["Mg", 0.691, 0.4947, 0.91], ["Mg", 0.5179, 0.3356, 0.607], ["O", 0.7402, 0.7597, 0.677], ["Ti", 0.1031, 0.6184, 0.6157], ["Ti", 0.2398, 0.5934, 0.6972], ["Ti", 0.2374, 0.4411, 0.8811], ["O", 0.4543, 0.1556, 0.7977], ["Ti", 0.4967, 0.7956, 0.7899], ["Ti", 0.3381, 0.2068, 0.8384], ["Ti", 0.0527, 0.4567, 0.5399], ["Mg", 0.3462, 0.0547, 0.7598], ["Mg", 0.0833, 0.1944, 0.9078], ["O", 0.4215, 0.644, 0.7143], ["O", 0.333, 0.1652, 0.7112], ["O", 0.3027, 0.9747, 0.6463], ["O", 0.6644, 0.466, 0.7202], ["O", 0.4047, 0.0803, 0.8773], ["O", 0.5912, 0.9433, 0.7738], ["O", 0.9761, 0.2555, 0.8555], ["Ti", 0.8341, 0.08, 0.7876], ["O", 0.9519, 0.6887, 0.6347], ["O", 0.979, 0.4428, 0.7979], ["O", 0.1382, 0.1418, 0.4478], ["Mg", 0.075, 0.7191, 0.5066], ["Ti", 0.8147, 0.2317, 0.5558], ["O", 0.0955, 0.2631, 0.659], ["Mg", 0.7204, 0.2226, 0.9457], ["Ti", 0.434, 0.5973, 0.6066], ["Mg", 0.0118, 0.0422, 0.5276], ["O", 0.0299, 0.5453, 0.4811], ["O", 0.3817, 0.3677, 0.9845], ["O", 0.361, 0.8763, 0.7539], ["Mg", 0.4877, 0.4961, 0.8301], ["Mg", 0.8998, 0.9347, 0.6811], ["Mg", 0.9604, 0.3738, 0.6381], ["O", 0.2046, 0.3955, 0.5274], ["Mg", 0.5967, 0.2754, 0.7831], ["O", 0.8863, 0.6065, 0.7285], ["O", 0.1422, 0.0291, 0.8856], ["O", 0.7187, 0.1496, 0.8242], ["O", 0.6202, 0.261, 0.6563], ["Ti", 0.0626, 0.3019, 0.8052], ["Mg", 0.5645, 0.0328, 0.8319], ["Ti", 0.8017, 0.331, 0.8511], ["O", 0.3284, 0.4294, 0.6954], ["O", 0.4333, 0.4613, 0.5687], ["O", 0.2358, 0.7227, 0.4783], ["O", 0.8807, 0.3799, 0.4469], ["O", 0.5797, 0.0196, 0.4771], ["O", 0.9971, 0.94, 0.6244], ["Ti", 0.6422, 0.8629, 0.6347], ["O", 0.7346, 0.8231, 0.5922], ["Mg", 0.447, 0.712, 0.8886], ["Mg", 0.4042, 0.6936, 0.5036], ["O", 0.9165, 0.9754, 0.8205], ["Ti", 0.2351, 0.7535, 0.7675], ["Ti", 0.2862, 0.9649, 0.9027], ["O", 0.6494, 0.2382, 0.5686], ["Mg", 0.1723, 0.6693, 0.9204], ["O", 0.8454, 0.6854, 0.8156], ["O", 0.0402, 0.6226, 0.5581], ["O", 0.8883, 0.3161, 0.6999], ["Ti", 0.8381, 0.6307, 0.6738], ["Mg", 0.3859, 0.8356, 0.6885], ["Mg", 0.5749, 0.1682, 0.514], ["O", 0.0429, 0.868, 0.5439], ["O", 0.1861, 0.587, 0.7538], ["O", 0.2748, 0.8026, 0.8948], ["O", 0.3631, 0.2303, 0.622], ["O", 0.2992, 0.9871, 0.9593], ["O", 0.3264, 0.3207, 0.4594], ["O", 0.5915, 0.5958, 0.8737], ["O", 0.6199, 0.6413, 0.4479], ["O", 0.215, 0.1206, 0.8033], ["O", 0.4784, 0.7637, 0.947], ["Mg", 0.2943, 0.1422, 0.5687], ["Mg", 0.6854, 0.1226, 0.6221], ["O", 0.0935, 0.5356, 0.8829], ["O", 0.446, 0.3271, 0.8571], ["Ti", 0.1504, 0.9202, 0.5881], ["O", 0.1824, 0.7642, 0.6065], ["O", 0.3545, 0.7088, 0.8067], ["O", 0.5493, 0.9998, 0.6101], ["O", 0.2804, 0.5702, 0.6313], ["Mg", 0.3098, 0.323, 0.7452], ["O", 0.9907, 0.2983, 0.9513], ["O", 0.7125, 0.404, 0.8088], ["O", 0.4915, 0.7678, 0.6386], ["O", 0.7809, 0.8135, 0.4742], ["O", 0.8658, 0.2197, 0.612], ["O", 0.0899, 0.5312, 0.676], ["O", 0.8529, 0.4773, 0.8796], ["O", 0.5426, 0.8433, 0.8455], ["O", 0.1277, 0.3249, 0.7459], ["O", 0.881, 0.8653, 0.9826], ["O", 0.9229, 0.3547, 0.5381], ["Mg", 0.9115, 0.8161, 0.5886], ["O", 0.958, 0.1863, 0.7733], ["O", 0.1234, 0.1298, 0.9824], ["O", 0.5071, 0.9915, 0.6949], ["O", 0.414, 0.232, 0.5311], ["O", 0.6958, 0.3096, 0.8937], ["O", 0.6888, 0.1635, 0.7403], ["Mg", 0.0209, 0.1188, 0.6281], ["Mg", 0.4184, 0.8757, 0.5922], ["Ti", 0.4858, 0.4965, 0.7095], ["Ti", 0.6581, 0.0108, 0.723], ["Ti", 0.7302, 0.3595, 0.6825], ["O", 0.1052, 0.8328, 0.7905], ["O", 0.1147, 0.1059, 0.5743], ["O", 0.7271, 0.2216, 0.4825], ["O", 0.8233, 0.9466, 0.7442], ["Mg", 0.6846, 0.7135, 0.8413], ["O", 0.4015, 0.8615, 0.4516], ["Mg", 0.7516, 0.559, 0.7716], ["O", 0.4478, 0.5207, 0.4824], ["O", 0.7903, 0.4517, 0.9622], ["Ti", 0.0254, 0.2199, 0.712]]}, "structure_after_r2scan": {"lattice_angstrom": [[10.88, 0.0, 0.0], [0.0, 10.88, 0.0], [0.0, 0.0, 31.486]], "sites_fractional": [["Si", 0.0227, 0.0444, 0.4281], ["Si", 0.2361, 0.2349, 0.4263], ["Si", 0.9777, 0.4837, 0.4344], ["Si", 0.2718, 0.7809, 0.432], ["Si", 0.4954, 0.9698, 0.4345], ["Si", 0.7674, 0.278, 0.4371], ["Si", 0.5117, 0.5337, 0.4345], ["Si", 0.7283, 0.7334, 0.4339], ["Si", 0.1211, 0.3797, 0.3891], ["Si", 0.3808, 0.1152, 0.3909], ["Si", 0.1254, 0.8862, 0.3905], ["Si", 0.3718, 0.6327, 0.3886], ["Si", 0.6192, 0.3795, 0.3944], ["Si", 0.8708, 0.1401, 0.3882], ["Si", 0.628, 0.8711, 0.3874], ["Si", 0.8723, 0.626, 0.3915], ["Si", 1.0, 0.2558, 0.3443], ["Si", 0.2536, 0.0004, 0.3451], ["Si", 0.0005, 0.7512, 0.3479], ["Si", 0.2496, 0.5017, 0.3461], ["Si", 0.5011, 0.2497, 0.3481], ["Si", 0.7521, 0.0027, 0.3462], ["Si", 0.5, 0.7508, 0.3444], ["Si", 0.748, 0.4992, 0.3473], ["Si", 0.125, 0.125, 0.3023], ["Si", 0.375, 0.375, 0.3023], ["Si", 0.125, 0.625, 0.3023], ["Si", 0.375, 0.875, 0.3023], ["Si", 0.625, 0.125, 0.3023], ["Si", 0.875, 0.375, 0.3023], ["Si", 0.625, 0.625, 0.3023], ["Si", 0.875, 0.875, 0.3023], ["Si", 0.0, 0.0, 0.2592], ["Si", 0.25, 0.25, 0.2592], ["Si", 0.0, 0.5, 0.2592], ["Si", 0.25, 0.75, 0.2592], ["Si", 0.5, 0.0, 0.2592], ["Si", 0.75, 0.25, 0.2592], ["Si", 0.5, 0.5, 0.2592], ["Si", 0.75, 0.75, 0.2592], ["Si", 0.125, 0.375, 0.216], ["Si", 0.375, 0.125, 0.216], ["Si", 0.125, 0.875, 0.216], ["Si", 0.375, 0.625, 0.216], ["Si", 0.625, 0.375, 0.216], ["Si", 0.875, 0.125, 0.216], ["Si", 0.625, 0.875, 0.216], ["Si", 0.875, 0.625, 0.216], ["Si", 0.0, 0.25, 0.1728], ["Si", 0.25, 0.0, 0.1728], ["Si", 0.0, 0.75, 0.1728], ["Si", 0.25, 0.5, 0.1728], ["Si", 0.5, 0.25, 0.1728], ["Si", 0.75, 0.0, 0.1728], ["Si", 0.5, 0.75, 0.1728], ["Si", 0.75, 0.5, 0.1728], ["Si", 0.125, 0.125, 0.1296], ["Si", 0.375, 0.375, 0.1296], ["Si", 0.125, 0.625, 0.1296], ["Si", 0.375, 0.875, 0.1296], ["Si", 0.625, 0.125, 0.1296], ["Si", 0.875, 0.375, 0.1296], ["Si", 0.625, 0.625, 0.1296], ["Si", 0.875, 0.875, 0.1296], ["Si", 0.0044, 0.9962, 0.086], ["Si", 0.249, 0.2508, 0.0874], ["Si", 0.0009, 0.4986, 0.0856], ["Si", 0.2532, 0.7473, 0.0837], ["Si", 0.5056, 0.992, 0.084], ["Si", 0.7552, 0.2446, 0.0865], ["Si", 0.496, 0.5028, 0.0871], ["Si", 0.7466, 0.7519, 0.0854], ["Si", 0.1297, 0.3771, 0.0418], ["Si", 0.372, 0.1209, 0.046], ["Si", 0.1193, 0.8639, 0.04], ["Si", 0.3802, 0.6239, 0.0384], ["Si", 0.6197, 0.3685, 0.0482], ["Si", 0.8816, 0.1206, 0.0419], ["Si", 0.6297, 0.8693, 0.0355], ["Si", 0.8701, 0.621, 0.0441], ["Si", 0.0273, 0.2317, 0.9998], ["Si", 0.2293, 0.0172, 0.0037], ["Si", 0.9711, 0.7523, 0.9965], ["Si", 0.2754, 0.4746, 0.9966], ["Si", 0.4769, 0.2647, 0.0052], ["Si", 0.7851, 0.978, 0.9957], ["Si", 0.5298, 0.7136, 0.9913], ["Si", 0.7287, 0.5025, 0.0053], ["O", 0.3473, 0.5192, 0.8701], ["O", 0.0122, 0.6708, 0.9557], ["O", 0.4579, 0.3684, 0.7542], ["O", 0.4138, 0.6985, 0.5614], ["Mg", 0.9425, 0.543, 0.8423], ["Mg", 0.2271, 0.3519, 0.6362], ["O", 0.0779, 0.4354, 0.5976], ["O", 0.004, 0.0569, 0.6925], ["O", 0.8268, 0.0652, 0.5388], ["O", 0.7965, 0.4706, 0.6426], ["O", 0.2119, 0.7411, 0.7007], ["Ti", 0.3542, 0.3783, 0.5127], ["O", 0.7319, 0.9797, 0.6645], ["Mg", 0.7672, 0.9757, 0.4852], ["O", 0.1916, 0.3188, 0.833], ["O", 0.5118, 0.4784, 0.6449], ["Mg", 0.4752, 0.2303, 0.904], ["O", 0.2857, 0.9473, 0.5582], ["O", 0.5393, 0.2157, 0.9619], ["Mg", 0.0866, 0.974, 0.8261], ["Ti", 0.3976, 0.0704, 0.6578], ["O", 0.2306, 0.5081, 0.9485], ["O", 0.7568, 0.06, 0.955], ["O", 0.6326, 0.5985, 0.9805], ["O", 0.2778, 0.2601, 0.9046], ["O", 0.9464, 0.0013, 0.4693], ["Mg", 0.9515, 0.4502, 0.9303], ["O", 0.5792, 0.6261, 0.7898], ["Mg", 0.0159, 0.4805, 0.7362], ["Mg", 0.9039, 0.8035, 0.785], ["Mg", 0.6801, 0.4786, 0.9134], ["Mg", 0.5068, 0.3177, 0.605], ["O", 0.7124, 0.7425, 0.6789], ["Ti", 0.0859, 0.61, 0.6157], ["Ti", 0.2278, 0.5746, 0.6958], ["Ti", 0.231, 0.4199, 0.8842], ["O", 0.4386, 0.1112, 0.7954], ["Ti", 0.4785, 0.7625, 0.79], ["Ti", 0.3246, 0.1763, 0.8371], ["Ti", 0.0387, 0.4541, 0.5381], ["Mg", 0.3266, 0.028, 0.7569], ["Mg", 0.1245, 0.1685, 0.9204], ["O", 0.4105, 0.621, 0.7141], ["O", 0.3309, 0.134, 0.7071], ["O", 0.2995, 0.9491, 0.6437], ["O", 0.657, 0.4615, 0.7166], ["O", 0.4105, 0.0557, 0.8759], ["O", 0.5918, 0.8971, 0.7737], ["O", 0.9352, 0.2381, 0.8479], ["Ti", 0.8227, 0.0636, 0.7871], ["O", 0.9372, 0.6882, 0.6376], ["O", 0.9667, 0.4301, 0.7947], ["O", 0.1317, 0.1389, 0.4476], ["Mg", 0.0605, 0.7127, 0.5047], ["Ti", 0.802, 0.223, 0.5529], ["O", 0.0836, 0.2553, 0.6565], ["Mg", 0.7177, 0.2287, 0.9518], ["Ti", 0.4213, 0.584, 0.605], ["Mg", 0.0033, 0.0374, 0.5255], ["O", 0.0212, 0.5419, 0.4804], ["O", 0.3799, 0.3689, 0.9887], ["O", 0.3516, 0.8512, 0.7534], ["Mg", 0.4995, 0.4736, 0.8291], ["Mg", 0.8992, 0.9213, 0.6787], ["Mg", 0.95, 0.3639, 0.6351], ["O", 0.1952, 0.4009, 0.5262], ["Mg", 0.5691, 0.2419, 0.7843], ["O", 0.8731, 0.5955, 0.7278], ["O", 0.1558, 0.0186, 0.885], ["O", 0.7023, 0.1314, 0.8254], ["O", 0.6144, 0.2489, 0.6554], ["Ti", 0.0417, 0.2851, 0.8043], ["Mg", 0.5506, 1.0, 0.8293], ["Ti", 0.7699, 0.3027, 0.8507], ["O", 0.3115, 0.4113, 0.6901], ["O", 0.4236, 0.4478, 0.5677], ["O", 0.2247, 0.7218, 0.4772], ["O", 0.8768, 0.3776, 0.4464], ["O", 0.5763, 0.0159, 0.4757], ["O", 0.9874, 0.9313, 0.6207], ["Ti", 0.6302, 0.8491, 0.6361], ["O", 0.7231, 0.8145, 0.5932], ["Mg", 0.4371, 0.6849, 0.89], ["Mg", 0.3895, 0.6841, 0.5025], ["O", 0.9057, 0.9591, 0.8206], ["Ti", 0.2194, 0.7339, 0.7659], ["Ti", 0.2946, 0.9422, 0.9033], ["O", 0.6378, 0.2241, 0.5675], ["Mg", 0.1569, 0.654, 0.9206], ["O", 0.8302, 0.6639, 0.816], ["O", 0.0136, 0.6189, 0.5583], ["O", 0.8763, 0.31, 0.6982], ["Ti", 0.8205, 0.6211, 0.674], ["Mg", 0.3808, 0.8097, 0.6884], ["Mg", 0.5649, 0.1666, 0.5109], ["O", 0.032, 0.8613, 0.5409], ["O", 0.1709, 0.5685, 0.7516], ["O", 0.2685, 0.7811, 0.8952], ["O", 0.3553, 0.2086, 0.6198], ["O", 0.2951, 0.9727, 0.9595], ["O", 0.3177, 0.3165, 0.4586], ["O", 0.5829, 0.5749, 0.8766], ["O", 0.6169, 0.6362, 0.4479], ["O", 0.2041, 0.0947, 0.801], ["O", 0.4773, 0.7518, 0.9462], ["Mg", 0.2884, 0.1281, 0.5656], ["Mg", 0.6819, 0.1093, 0.622], ["O", 0.0802, 0.5138, 0.8847], ["O", 0.4463, 0.2956, 0.8428], ["Ti", 0.1388, 0.9096, 0.5849], ["O", 0.1647, 0.7529, 0.6044], ["O", 0.3322, 0.6863, 0.8061], ["O", 0.5338, 0.993, 0.6131], ["O", 0.2674, 0.5609, 0.6288], ["Mg", 0.2994, 0.2921, 0.7356], ["O", 0.0026, 0.2831, 0.9507], ["O", 0.686, 0.3834, 0.8086], ["O", 0.4814, 0.7491, 0.6367], ["O", 0.7813, 0.801, 0.4751], ["O", 0.8549, 0.2102, 0.6098], ["O", 0.075, 0.5204, 0.6742], ["O", 0.8343, 0.4489, 0.8801], ["O", 0.5217, 0.8138, 0.8452], ["O", 0.1184, 0.3042, 0.7449], ["O", 0.8791, 0.8647, 0.982], ["O", 0.9162, 0.344, 0.537], ["Mg", 0.9011, 0.8021, 0.5862], ["O", 0.9425, 0.1682, 0.7688], ["O", 0.1288, 0.1213, 0.984], ["O", 0.5051, 0.9557, 0.6939], ["O", 0.403, 0.2244, 0.5292], ["O", 0.6609, 0.2921, 0.8958], ["O", 0.6758, 0.1244, 0.7441], ["Mg", 0.0112, 0.11, 0.6254], ["Mg", 0.4048, 0.8611, 0.5923], ["Ti", 0.4745, 0.4729, 0.7055], ["Ti", 0.6533, 0.9743, 0.7238], ["Ti", 0.7213, 0.3563, 0.6783], ["O", 0.0919, 0.8148, 0.7901], ["O", 0.1083, 0.0963, 0.5724], ["O", 0.7186, 0.2292, 0.4833], ["O", 0.8234, 0.9252, 0.7433], ["Mg", 0.6703, 0.6917, 0.8424], ["O", 0.3938, 0.8619, 0.4509], ["Mg", 0.7382, 0.5384, 0.7711], ["O", 0.4416, 0.5149, 0.4815], ["O", 0.7828, 0.422, 0.9642], ["Ti", 0.0131, 0.2086, 0.7095]]}, "definitions": "The barrier for holes is the channel's valence edge less the insulator's, and that for electrons is the insulator's conduction edge less the channel's. By our own rule, the glass's valence edge passes over one filled level for every 20 anions, which in oxides usually puts it 0.2 to 0.7 eV under the highest, and with nitrogen can put it further. Its conduction edge passes over up to as many empty levels that are spread over fewer than ten atoms.", "run_times": ["r²SCAN and HSE06 on the channel's crystal in our DFT code (8 atoms): 26 s on 16 vCPUs (Intel Xeon).", "melt, quench and vibrations of the glass with PET-MAD, 6 runs (120 atoms): 4,976 to 8,808 s each on 4 vCPUs (AMD EPYC).", "r²SCAN relaxation of the glass in our DFT code, 6 runs (120 atoms): 245 to 860 s each on 16 vCPUs (AMD EPYC, Intel Xeon).", "levels of the glass in our DFT code, once with HSE06 and twice with dielectric-dependent PBE0, 6 runs (120 atoms): 356 to 1,437 s each on 16 vCPUs (AMD EPYC, Intel Xeon).", "melt and quench of the insulator on the channel with PET-MAD, 10 runs (236 atoms): 998 to 1,651 s each on 16 vCPUs (AMD EPYC, Intel Xeon).", "r²SCAN relaxation of the stack in our DFT code, 10 runs (236 atoms): 162 to 454 s each on 16 vCPUs (Intel Xeon)."]}